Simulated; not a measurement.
{"series": "Ions by the loss of NMe3 from MMe3(NMe3), in the gas", "what_changes": "the central atom, M", "about": "These values are gathered from the members' own records, and the series may have further members that aren't given here. A pair of members is compared in the methods that have both. The methods disagree on it if two put it in opposite orders, each by more than any stated margin, and it's otherwise too close to tell if one is within that margin. Signs are counted likewise. A percentage is null where the mean size is within the margin. Agreement between methods doesn't show that they're right.", "quantities": [{"quantity": "the threshold at 0 K of dissociative ionisation, in eV", "methods_and_checks": ["A threshold is the least energy that an electron has to bring for the parts at rest, with no barrier or resonance calculated, and a negative one means that the step gives out energy. Single points in PySCF, in a triple-zeta basis with diffuse functions (quadruple zeta for CCSD(T)), on ωB97X-D3(BJ) structures, with a shared spin–orbit shift and, unless the value is vertical, zero-point energy. A member may never have been made. Each ion has the lowest form that any start reached. Other isomers weren't searched for, and may lie lower. The check that follows covers only the members that are marked as within it. On 16 measured thresholds of dissociative ionisation (of halomethanes, three hydrides and three carbonyls), ωB97M-V is off by a mean of 0.25 eV (2.1%), which passes the limit of 3% that was set beforehand, as do its trends."], "members": [{"member": "e⁻ + BMe3(NMe3) → BMe3⁺ + NMe3 + 2 e⁻", "ωB97M-V": 10.45, "PBE0-D3(BJ)": 10.22, "r²SCAN-D4": 10.07, "B2GP-PLYP-D3(BJ)": 10.43, "CCSD(T)": 10.73}, {"member": "e⁻ + AlMe3(NMe3) → AlMe3⁺ + NMe3 + 2 e⁻", "ωB97M-V": 10.07, "PBE0-D3(BJ)": 9.89, "r²SCAN-D4": 9.82, "B2GP-PLYP-D3(BJ)": 10.04, "CCSD(T)": 10.22}, {"member": "e⁻ + GaMe3(NMe3) → GaMe3⁺ + NMe3 + 2 e⁻", "ωB97M-V": 9.45, "PBE0-D3(BJ)": 9.27, "r²SCAN-D4": 9.23, "B2GP-PLYP-D3(BJ)": 9.46}, {"member": "e⁻ + InMe3(NMe3) → InMe3⁺ + NMe3 + 2 e⁻", "ωB97M-V": 8.91, "PBE0-D3(BJ)": 8.67, "r²SCAN-D4": 8.59, "B2GP-PLYP-D3(BJ)": 8.84}], "agreement": {"margin": 0.05, "all methods": {"on_each_member's_sign": {"agree": 4, "disagree": 0}, "on_each_pair's_order": {"agree": 6, "disagree": 0}}, "PBE0-D3(BJ) against ωB97M-V": {"on_each_member's_sign": {"agree": 4, "disagree": 0}, "on_each_pair's_order": {"agree": 6, "disagree": 0}, "mean_difference": -0.207, "mean_absolute_difference_as_percent_of_the_mean_size": 2.1, "mean_absolute_difference_in_changes_between_members_as_percent_of_their_mean_size": 4.4}, "r²SCAN-D4 against ωB97M-V": {"on_each_member's_sign": {"agree": 4, "disagree": 0}, "on_each_pair's_order": {"agree": 6, "disagree": 0}, "mean_difference": -0.292, "mean_absolute_difference_as_percent_of_the_mean_size": 3.0, "mean_absolute_difference_in_changes_between_members_as_percent_of_their_mean_size": 10.5}, "B2GP-PLYP-D3(BJ) against ωB97M-V": {"on_each_member's_sign": {"agree": 4, "disagree": 0}, "on_each_pair's_order": {"agree": 6, "disagree": 0}, "mean_difference": -0.0275, "mean_absolute_difference_as_percent_of_the_mean_size": 0.3, "mean_absolute_difference_in_changes_between_members_as_percent_of_their_mean_size": 4.8}, "CCSD(T) against ωB97M-V": {"on_each_member's_sign": {"agree": 2, "disagree": 0}, "on_each_pair's_order": {"agree": 1, "disagree": 0}, "mean_difference": 0.215, "mean_absolute_difference_as_percent_of_the_mean_size": 2.1, "mean_absolute_difference_in_changes_between_members_as_percent_of_their_mean_size": 34.2}}}, {"quantity": "the threshold at 0 K of dissociative attachment, with the electron on what remains, in eV", "methods_and_checks": ["A threshold is the least energy that an electron has to bring for the parts at rest, with no barrier or resonance calculated, and a negative one means that the step gives out energy. Single points in PySCF, in a triple-zeta basis with diffuse functions (quadruple zeta for CCSD(T)), on ωB97X-D3(BJ) structures, with a shared spin–orbit shift and, unless the value is vertical, zero-point energy. A member may never have been made. Each ion has the lowest form that any start reached. Other isomers weren't searched for, and may lie lower. Thresholds of attachment aren't checked against measurements."], "members": [{"member": "e⁻ + AlMe3(NMe3) → AlMe3⁻ + NMe3", "ωB97M-V": 1.37, "PBE0-D3(BJ)": 1.14, "r²SCAN-D4": 1.11, "B2GP-PLYP-D3(BJ)": 1.31, "CCSD(T)": 1.27}, {"member": "e⁻ + GaMe3(NMe3) → GaMe3⁻ + NMe3", "ωB97M-V": 1.08, "PBE0-D3(BJ)": 0.95, "r²SCAN-D4": 0.92, "B2GP-PLYP-D3(BJ)": 1.13}, {"member": "e⁻ + InMe3(NMe3) → InMe3⁻ + NMe3", "ωB97M-V": 0.63, "PBE0-D3(BJ)": 0.53, "r²SCAN-D4": 0.47, "B2GP-PLYP-D3(BJ)": 0.69}], "agreement": {"margin": 0.05, "all methods": {"on_each_member's_sign": {"agree": 3, "disagree": 0}, "on_each_pair's_order": {"agree": 3, "disagree": 0}}, "PBE0-D3(BJ) against ωB97M-V": {"on_each_member's_sign": {"agree": 3, "disagree": 0}, "on_each_pair's_order": {"agree": 3, "disagree": 0}, "mean_difference": -0.153, "mean_absolute_difference_as_percent_of_the_mean_size": 14.9, "mean_absolute_difference_in_changes_between_members_as_percent_of_their_mean_size": 17.6}, "r²SCAN-D4 against ωB97M-V": {"on_each_member's_sign": {"agree": 3, "disagree": 0}, "on_each_pair's_order": {"agree": 3, "disagree": 0}, "mean_difference": -0.193, "mean_absolute_difference_as_percent_of_the_mean_size": 18.8, "mean_absolute_difference_in_changes_between_members_as_percent_of_their_mean_size": 13.5}, "B2GP-PLYP-D3(BJ) against ωB97M-V": {"on_each_member's_sign": {"agree": 3, "disagree": 0}, "on_each_pair's_order": {"agree": 3, "disagree": 0}, "mean_difference": 0.0167, "mean_absolute_difference_as_percent_of_the_mean_size": 5.5, "mean_absolute_difference_in_changes_between_members_as_percent_of_their_mean_size": 16.2}}}]}